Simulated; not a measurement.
{"formula": "YSi", "space_group": "P2_1/m", "property": "plasma frequency and Fermi velocity", "method": {"name": "r²SCAN", "program": "The DFT code and BoltzTraP2 26.3.1", "known_error": "In our tests on 28 metals, its plasma frequencies missed the measured ones by 13% in the median and were mostly too high, most of all in the magnets Fe and FeSn, at 1.7 and 2.6 times the measured."}, "notes": ["BoltzTraP2 interpolated the bands from 1406 irreducible k-points. The sums over the Fermi surface are at 300 K, without spin–orbit coupling. The plasma frequency is Drude's, unscreened. All electrons are taken to have one mean free path λ, which isn't calculated. Correlations that make electrons heavier are left out."], "values": {"plasma_frequency_eV": 3.29, "rms_fermi_velocity_1e5_m_per_s": 4.46, "resistivity_times_mean_free_path_1e-16_ohm_m2": 20.9, "lowest_plasma_frequency_eV": 1.18, "highest_plasma_frequency_eV": 5.07, "resistivity_times_mean_free_path_along_best_axis_1e-16_ohm_m2": 9.08, "resistivity_times_mean_free_path_along_worst_axis_1e-16_ohm_m2": 146}, "structure": {"cell": {"a": 5.7, "b": 3.843, "c": 39.734, "beta": 93.57}, "sites": [["Y", "2e", 0.0114, 0.25, 0.086], ["Y", "2e", 0.0632, 0.25, 0.586], ["Y", "2e", 0.1482, 0.25, 0.7859], ["Y", "2e", 0.2529, 0.25, 0.9859], ["Y", "2e", 0.3216, 0.25, 0.1859], ["Y", "2e", 0.4241, 0.25, 0.3859], ["Y", "2e", 0.4764, 0.25, 0.886], ["Y", "2e", 0.6499, 0.25, 0.286], ["Y", "2e", 0.735, 0.25, 0.4859], ["Y", "2e", 0.8374, 0.25, 0.6859], ["Si", "2e", 0.1254, 0.25, 0.2576], ["Si", "2e", 0.2098, 0.25, 0.4575], ["Si", "2e", 0.3378, 0.25, 0.6575], ["Si", "2e", 0.5114, 0.25, 0.0575], ["Si", "2e", 0.5387, 0.25, 0.5575], ["Si", "2e", 0.6231, 0.25, 0.7575], ["Si", "2e", 0.7533, 0.25, 0.9576], ["Si", "2e", 0.7966, 0.25, 0.1576], ["Si", "2e", 0.9246, 0.25, 0.3575], ["Si", "2e", 0.9517, 0.25, 0.8575]], "relaxed_in": "r²SCAN", "starting_structure": "a calculated one from the Open Quantum Materials Database"}, "ground_state": {"method": "r²SCAN", "program": "dft", "energy_above_hull_meV_per_atom": 0, "magnetic_order": "none"}, "notes_on_the_results": {"notes": ["The plasma frequency is 5.07 eV along b, 2.30 at 2° from a and 1.18 at 2° from the normal to the ab plane, with a root mean square of 3.29. On their own k-mesh, these sums have 0.45 states per eV and atom at the Fermi level.", "The resistivity times λ is 9.08 × 10⁻¹⁶ Ω m² along b, 38.1 along a and 146 normal to the ab plane, with a harmonic mean of 20.9."]}, "run_times": {"this_property": ["r²SCAN single point with band energies, 11 runs (40 atoms, 60 k-points): from 28 s (bands at 28 k-points) to 3.3 min (bands at 320 k-points) on 16 vCPUs (AMD EPYC), summing to 23 min.", "BoltzTraP2, band interpolation and Boltzmann transport, 5 runs (40 atoms): from 2 s (22 bands, 80 irreducible k-points) to 18 s (22 bands, 1,406 irreducible k-points) on 4 vCPUs (AMD EPYC), summing to 34 s.", "Together these used 6.2 vCPU-hours."]}}